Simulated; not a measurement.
{"formula": "Nb4GaGe", "space_group": "P4/mcc", "property": "orbital make-up of the electronic states", "method": {"name": "r²SCAN, with Löwdin's projections of the states", "program": "our DFT code", "known_error": "In our tests on 61 crystals, our DFT code and VASP agreed within 0.05 eV on a centre and 1 point on a share nine times in ten, but another choice of orbitals often changes a share by 10 to 60% of itself, and typically moves a centre by 0.1 eV, or by 0.3 for an early metal's d and 0.7 for a metal's p."}, "notes": ["Our DFT code projects the states on free atoms' orbitals, made orthogonal by Löwdin's method, and our own script averages over energy, so counts and shares are approximate.", "A shell's centre is the mean energy of the middle 80% of its filled states, over all its element's atoms, and its marks are the means around their 10% and 90% points. Its count includes its share of the bonds, so a formally empty shell has one too.", "Energies are from the Fermi level, and states are counted down to −17 eV. A shell may have gaps between its marks, so its centre is a mean and needn't be a level. Weight in a distant band can pull a mark far out, and the centre too.", "Densities of states are of both spins, and are converged to about 5%, except beside narrow peaks and in dips. Those at the Fermi level are averaged over about 0.1 eV, so beside a steep edge they take in its tail.", "The rest of the states lies in shells that aren't named, such as most elements' outer s, or in no orbital, as between the atoms. Most metals' empty p shells aren't projected on, so their neighbours' counts and shares take in part of that weight."], "structure": {"cell": {"a": 6.242, "c": 5.244}, "sites": [["Nb", "8m", 0.1585, 0.3437, 0], ["Ga", "2a", 0, 0, 0.25], ["Ge", "2c", 0.5, 0.5, 0.25]], "relaxed_in": "r²SCAN", "starting_structure": "a calculated one from the Alexandria database"}, "values": {"filled_shells": {"Nb 4d": {"electrons_per_atom": 4.2, "centre_eV": -2.14, "lower_mark_eV": -4.9, "upper_mark_eV": -0.6}, "Ga 4s": {"electrons_per_atom": 1.0, "centre_eV": -7.36, "lower_mark_eV": -9.0, "upper_mark_eV": -3.4}, "Ga 4p": {"electrons_per_atom": 2.3, "centre_eV": -3.06, "lower_mark_eV": -6.6, "upper_mark_eV": -1.3}, "Ge 4s": {"electrons_per_atom": 1.2, "centre_eV": -9.84, "lower_mark_eV": -11.7, "upper_mark_eV": -5.1}, "Ge 4p": {"electrons_per_atom": 2.8, "centre_eV": -3.94, "lower_mark_eV": -7.2, "upper_mark_eV": -1.9}}, "states_at_the_fermi_level_per_eV_per_atom": 0.62, "mean_states_per_eV_per_atom_in_ranges_from_the_fermi_level": {"−1.5 to 0 eV": 0.61, "−0.3 to 0 eV": 0.62, "0 to 0.3 eV": 0.7, "0 to 1.5 eV": 0.72}, "shares_at_the_fermi_level_percent": {"Nb 4d": 89, "Ga 4p": 2, "Ge 4p": 2, "the rest": 7}, "states_at_the_fermi_level_per_eV_per_atom_of_its_element": {"Nb 4d": 0.83, "Ga 4s": 0.008, "Ga 4p": 0.076, "Ge 4s": 0.006, "Ge 4p": 0.067}}, "ground_state": {"method": "r²SCAN", "program": "our DFT code", "energy_above_hull_meV_per_atom": 59, "magnetic_order": "none"}, "notes_on_the_results": {"notes": ["Within 1.5 eV of the Fermi level the density of states, per eV and atom and averaged over about 0.1 eV, is highest (1.02) at the lower end of that range. Within 1.5 eV of the Fermi level it is lowest (0.42) at −0.70 eV."]}, "run_times": {"this_property": ["Our DFT code, r²SCAN single point with density of states (12 atoms, 252 k-points, 1,573-point k-mesh for the density of states): 22 s on 16 vCPUs (AMD EPYC)."]}}